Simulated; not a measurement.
{"formula": "Fr2NaRhF6", "space_group": "Fm-3m", "property": "band gap", "method": {"name": "HSE06, without phonons or spin–orbit coupling, but for the values that name the coupling", "program": "dft", "known_error": "In our tests on 13 compounds of Ru, Rh or Os without moments, to which it gave under 2.3 eV, HSE06's gap was always wider than the measured one, by 0.35 eV on average."}, "notes": ["If this gap lies between the filled and the empty d levels of Rh, excitations within that shell can absorb light far below it.", "The change that spin–orbit coupling makes to the gap is from HSE06 made self-consistent with it.", "The remaining notes are on the crystal's structure and ground state.", "Nearly all the compounds of Fr from which the hull is built are copies of like elements' compounds, so a missing competing phase is likelier than usual."], "values": {"band_gap_eV": 4.35, "gap_type": "indirect, but nearly direct", "valence_top_at": "Γ", "conduction_bottom_at": "X", "least_direct_gap_eV": 4.38, "least_direct_gap_at": "X", "band_gap_with_spin_orbit_eV": 4.27, "gap_type_with_spin_orbit": "direct, or nearly so", "least_direct_gap_with_spin_orbit_eV": 4.27}, "structure": {"cell": {"a": 8.871}, "sites": [["Fr", "8c", 0.25, 0.25, 0.25], ["Na", "4a", 0, 0, 0], ["Rh", "4b", 0.5, 0.5, 0.5], ["F", "24e", 0.2738, 0, 0]], "relaxed_in": "r²SCAN", "starting_structure": "a guess, made by putting other elements into another crystal's structure, with its cell estimated from like compounds, by learned potentials and a fit to DFT's volumes"}, "ground_state": {"method": "r²SCAN", "program": "dft", "energy_above_hull_meV_per_atom": 0, "band_gap_eV": 2.51, "band_gap_with_spin_orbit_eV": 2.41, "magnetic_order": "none"}, "run_times": {"this_property": ["HSE06 single point (10 atoms, 4×4×4 k-mesh): 17 s on 16 vCPUs (Intel Xeon).", "HSE06 single point with band energies (10 atoms, 3×3×3 k-mesh, bands at 1 k-point): 12 s on 16 vCPUs (AMD EPYC).", "HSE06+SOC single point with band energies (10 atoms, 3×3×3 k-mesh, bands at 1 k-point): 2.1 min on 32 vCPUs (Intel Xeon).", "Together these used 76 vCPU-minutes."]}}